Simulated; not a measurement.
{"formula": "Mg2CdZnSe4", "space_group": "I-42m", "property": "band gap", "method": {"name": "HSE06, without phonons or spin–orbit coupling, but for the values that name the coupling", "program": "dft", "known_error": "In our tests on 150 semiconductors to which it gave 1 to 4 eV, HSE06 missed the measured gap by 0.3 eV on average, and was up to about 1 eV too narrow in ionic ones."}, "notes": ["The change that spin–orbit coupling makes to the gap is from HSE06 made self-consistent with it.", "In our tests on 16 gaps under 4 eV, HSE06 with the coupling was 0.2 eV narrower than measured on average, and it can be 1 eV narrower in an ionic crystal."], "values": {"band_gap_eV": 2.72, "gap_type": "direct", "valence_top_at": "Γ", "conduction_bottom_at": "Γ", "least_direct_gap_eV": 2.72, "band_gap_with_spin_orbit_eV": 2.58, "least_direct_gap_with_spin_orbit_eV": 2.58}, "structure": {"cell": {"a": 5.917, "c": 11.71}, "sites": [["Mg", "4d", 0, 0.5, 0.25], ["Cd", "2a", 0, 0, 0], ["Zn", "2b", 0, 0, 0.5], ["Se", "8i", 0.2359, 0.2359, 0.3755]], "relaxed_in": "r²SCAN+rVV10", "starting_structure": "a calculated one from the Alexandria database"}, "ground_state": {"method": "r²SCAN+rVV10", "program": "dft", "energy_above_hull_meV_per_atom": 20, "band_gap_eV": 2.23, "magnetic_order": "none"}, "run_times": {"this_property": ["HSE06 single point (8 atoms, 75 k-points): 17 s on 16 vCPUs (AMD EPYC).", "r²SCAN+SOC single point with band energies (8 atoms, 32 k-points, with a search for the band edges): 28 s on 16 vCPUs (AMD EPYC).", "HSE06+SOC single point (8 atoms, 75 k-points): 4.0 min on 16 vCPUs (Intel Xeon).", "r²SCAN single point, 2 runs (8 atoms): 9 s (75 k-points) and 9 s (200 k-points) on 4 vCPUs.", "r²SCAN single point with band energies, 2 runs (8 atoms, 75 k-points): 6 s (bands at 3 k-points) and 16 s (bands at 49 k-points) on 4 vCPUs (AMD EPYC).", "Together these used 79 vCPU-minutes."]}}